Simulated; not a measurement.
{"formula": "C8H18F6O6P2S2", "space_group": "R-3m", "property": "effective masses", "method": {"name": "r²SCAN+rVV10 without spin–orbit coupling or phonons, as the bare bands' conductivity masses, averaged over each edge's carriers at 300 K", "program": "The DFT code and BoltzTraP2 26.3.1"}, "notes": ["A carrier's mass is the harmonic mean over directions.", "The distance to the next band is the least at one k-point, among the states within 0.1 eV of the edge.", "A density-of-states mass gives the effective density of states at 300 K, and can lie under the conductivity mass where a band isn't parabolic.", "Values are capped at 50 mₑ. A heavier mass is only rough, and the interpolation's noise can make it far too light.", "Coordinates of k are in the reciprocal axes of the conventional cell.", "The remaining notes are on the crystal's structure and ground state.", "In a crystal of molecules, the gap in r²SCAN+rVV10 was typically 35 to 45% narrower than by G₀W₀ in our tests."], "structure": {"cell": {"a": 9.056, "c": 17.493}, "sites": [["C", "6c", 0, 0, 0.104], ["C", "18h", 0.1086, 0.8914, 0.5923], ["H", "18h", 0.1094, 0.8906, 0.6548], ["H", "36i", 0.0401, 0.2793, 0.5712], ["P", "6c", 0, 0, 0.437], ["O", "18h", 0.0901, 0.9099, 0.2285], ["S", "6c", 0, 0, 0.2092], ["F", "18h", 0.0798, 0.9202, 0.9233]], "relaxed_in": "r²SCAN+rVV10", "starting_structure": "a measured one from the Crystallography Open Database"}, "values": {"electron_mass_mₑ": 4.5, "electron_masses_by_direction_mₑ": {"in the ab plane": 5.8, "along c": 3.0}, "electron_density_of_states_mass_mₑ": 7.3, "effective_density_of_conduction_states_at_300_K_per_cm3": 5e+20, "conduction_bottom_at": "zone-boundary point k = (0.5, 0, 0.5)", "distance_to_the_next_conduction_band_eV": 0.0, "hole_mass_mₑ": 32, "hole_masses_by_direction_mₑ": {"in the ab plane": 22, "along c": "over 50"}, "hole_density_of_states_mass_mₑ": 17, "effective_density_of_valence_states_at_300_K_per_cm3": 1.7e+21, "valence_top_at": "zone-boundary point k = (0, 0, 1.5)", "distance_to_the_next_valence_band_eV": 0.0}, "ground_state": {"method": "r²SCAN+rVV10", "program": "dft", "energy_above_hull_meV_per_atom": 279, "magnetic_order": "none"}, "notes_on_the_results": {"notes": ["Holes, whose edge lies at the zone-boundary point k = (0, 0, 1.5): 21.7 mₑ in the ab plane and 330 along c, with a harmonic mean of 31.5. Their density-of-states mass, with all bands and valleys, is 16.7 mₑ. At the edge's own wavevector, the next band lies 0.05 eV lower. Among the states within 0.1 eV of the edge, that vertical distance falls to zero.", "The remaining notes are on the crystal's structure and ground state.", "Its volume ends 5% smaller than in the measured structure from which it began. The calculation leaves out thermal and zero-point expansion."], "on_the_method": {"known_error": "We have no test on crystals of molecules or on bands as narrow as its electrons' and holes', whose masses depend strongly on the functional, and whose real carriers often hop as small polarons."}}, "run_times": {"this_property": ["r²SCAN+rVV10 single point with band energies, 5 runs (42 atoms, 3×3×3 k-mesh): from 9 s (bands at 26 k-points) to 33 s (bands at 320 k-points) on 16 vCPUs (AMD EPYC), summing to 91 s.", "BoltzTraP2, band interpolation and Boltzmann transport (42 atoms, 5 bands, 167 irreducible k-points): 6 s on 4 vCPUs (AMD EPYC).", "Together these used 25 vCPU-minutes."]}}